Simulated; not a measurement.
{"series": "A free film of non-polar orthorhombic (Pbcn) Hf0.5Zr0.5O2 with (100) faces, 6 layers of cations thick, at its crystal's own lattice, with both faces ended alike", "what_changes": "the ending", "about": "These values are gathered from the members' own records, and the series may have further members that aren't given here. A pair of members is compared in the methods that have both. The methods disagree on it if two put it in opposite orders, each by more than any stated margin, and it's otherwise too close to tell if one is within that margin. Signs are counted likewise. A percentage is null where the mean size is within the margin. Agreement between methods doesn't show that they're right.", "quantities": [{"quantity": "the film's gap, in eV", "methods_and_checks": [{"for": ["bare"], "about": "Single points, in VASP unless another code is named, on r²SCAN+rVV10 structures that the learned potential PET-MAD searched, at 0 K with static nuclei. One-shot HSE06 is HSE06's energy and levels on r²SCAN+rVV10's orbitals, without self-consistency. The crystals' ionisation energies in HSE06, one-shot or self-consistent, against 9 from photoemission on oxides and GaN: 7% off on average (our mark is 10%), and 3 are too large in size; the changes between them are 71% off (mark 50%), and 24 of 27 go the right way. This missed our marks. A search with twice the effort, from another seed, found a lower form, by over 0.02 J/m², in 0 of 40 bare films that keep their phase. The largest gain was 0.00 J/m², or 0% of their mean surface energy. The records give the forms so found, but a film with no such start may have missed as much. One-shot gaps are wider than self-consistent ones by 10% in TiO2, 32% in CeO2, and within 5% of them in our other compounds that had both."}, {"for": ["1 × (H2O taken up) on each face", "2 × (H2O taken up) on each face", "1 × (HF taken up) on each face", "1 × (O replaced by NH) on each face"], "about": "Single points, in VASP unless another code is named, on r²SCAN+rVV10 structures that the learned potential PET-MAD searched, at 0 K with static nuclei. One-shot HSE06 is HSE06's energy and levels on r²SCAN+rVV10's orbitals, without self-consistency. The crystals' ionisation energies in HSE06, one-shot or self-consistent, against 9 from photoemission on oxides and GaN: 7% off on average (our mark is 10%), and 3 are too large in size; the changes between them are 71% off (mark 50%), and 24 of 27 go the right way. This missed our marks. A search with twice the effort, from another seed, found a lower form, by over 0.02 J/m², in 3 of 34 films with an ending or moved ions that keep their phase. The largest gain was 0.09 J/m², or 8% of their mean surface energy. The records give the forms so found, but a film with no such start may have missed as much. With hydrogen on the faces, the levels depend on which of several nearly tied arrangements is lowest. In 33 of our first 94 watered films with several forms, those within 0.1 eV of each other differed by over 0.5 eV in the vacuum's step, and by up to 1.9 eV, or 30% of an ionisation energy. One-shot gaps are wider than self-consistent ones by 10% in TiO2, 32% in CeO2, and within 5% of them in our other compounds that had both."}, {"for": ["1 × (O replaced by 2 F) on each face"], "about": "Single points, in VASP unless another code is named, on r²SCAN+rVV10 structures that the learned potential PET-MAD searched, at 0 K with static nuclei. One-shot HSE06 is HSE06's energy and levels on r²SCAN+rVV10's orbitals, without self-consistency. The crystals' ionisation energies in HSE06, one-shot or self-consistent, against 9 from photoemission on oxides and GaN: 7% off on average (our mark is 10%), and 3 are too large in size; the changes between them are 71% off (mark 50%), and 24 of 27 go the right way. This missed our marks. A search with twice the effort, from another seed, found a lower form, by over 0.02 J/m², in 3 of 34 films with an ending or moved ions that keep their phase. The largest gain was 0.09 J/m², or 8% of their mean surface energy. The records give the forms so found, but a film with no such start may have missed as much. One-shot gaps are wider than self-consistent ones by 10% in TiO2, 32% in CeO2, and within 5% of them in our other compounds that had both."}], "members": [{"member": "bare", "note": "A film that we count as having left this phase is 0.41 J/m² lower in r²SCAN+rVV10. Any faces with which it leaves its phase are passed over, so its faces needn't be those that it has at other thicknesses.", "r²SCAN+rVV10": 4.57, "one-shot HSE06": 5.66, "HSE06": 5.58}, {"member": "1 × (H2O taken up) on each face", "note": "It was cut through a plane of cations, which left at least one face grooved or stepped, with its outer plane only partly filled. Its layers here are equal groups of cations in order of their heights as cut, and one may span two planes. It lies on another cut of the crystal than the one that breaks the fewest bonds, on which it ended higher or left its phase. Like films may lie on either cut, and a difference between them can be mainly due to that. The bare film that its change counts from lies on another cut of the crystal, so that change includes rearranging the film from one cut to the other. The bare film that its change counts from is only metastable, 0.41 J/m² over one that has left the phase, in r²SCAN+rVV10.", "r²SCAN+rVV10": 5.0, "one-shot HSE06": 6.25, "HSE06": 6.15}, {"member": "2 × (H2O taken up) on each face", "note": "The bare film that its change counts from is only metastable, 0.41 J/m² over one that has left the phase, in r²SCAN+rVV10.", "r²SCAN+rVV10": 5.28, "one-shot HSE06": 6.54, "HSE06": 6.43}, {"member": "1 × (HF taken up) on each face", "note": "It was cut through a plane of cations, which left at least one face grooved or stepped, with its outer plane only partly filled. Its layers here are equal groups of cations in order of their heights as cut, and one may span two planes. It lies on another cut of the crystal than the one that breaks the fewest bonds, on which it ended higher or left its phase. Like films may lie on either cut, and a difference between them can be mainly due to that. The bare film that its change counts from lies on another cut of the crystal, so that change includes rearranging the film from one cut to the other. The bare film that its change counts from is only metastable, 0.41 J/m² over one that has left the phase, in r²SCAN+rVV10.", "r²SCAN+rVV10": 4.99, "one-shot HSE06": 6.25, "HSE06": 6.15}, {"member": "1 × (O replaced by 2 F) on each face", "note": "It was cut through a plane of cations, which left at least one face grooved or stepped, with its outer plane only partly filled. Its layers here are equal groups of cations in order of their heights as cut, and one may span two planes. It lies on another cut of the crystal than the one that breaks the fewest bonds, on which it ended higher or left its phase. Like films may lie on either cut, and a difference between them can be mainly due to that. The bare film that its change counts from lies on another cut of the crystal, so that change includes rearranging the film from one cut to the other. The bare film that its change counts from is only metastable, 0.41 J/m² over one that has left the phase, in r²SCAN+rVV10.", "r²SCAN+rVV10": 5.15, "one-shot HSE06": 6.39, "HSE06": 6.29}, {"member": "1 × (O replaced by NH) on each face", "note": "A film that we count as having left this phase is 0.20 J/m² lower in r²SCAN+rVV10. Any faces with which it leaves its phase are passed over, so its faces needn't be those that it has at other thicknesses. The bare film that its change counts from is only metastable, 0.41 J/m² over one that has left the phase, in r²SCAN+rVV10.", "r²SCAN+rVV10": 3.91, "one-shot HSE06": 4.95, "HSE06": 4.88}], "agreement": {"margin": 0.05, "all methods": {"on_each_member's_sign": {"agree": 6, "disagree": 0}, "on_each_pair's_order": {"agree": 14, "disagree": 0, "too_close_to_tell": 1}}, "one-shot HSE06 against r²SCAN+rVV10": {"on_each_member's_sign": {"agree": 6, "disagree": 0}, "on_each_pair's_order": {"agree": 14, "disagree": 0, "too_close_to_tell": 1}, "mean_difference": 1.19, "mean_absolute_difference_as_percent_of_the_mean_size": 24.7, "mean_absolute_difference_in_changes_between_members_as_percent_of_their_mean_size": 18.8}, "HSE06 against r²SCAN+rVV10": {"on_each_member's_sign": {"agree": 6, "disagree": 0}, "on_each_pair's_order": {"agree": 14, "disagree": 0, "too_close_to_tell": 1}, "mean_difference": 1.1, "mean_absolute_difference_as_percent_of_the_mean_size": 22.8, "mean_absolute_difference_in_changes_between_members_as_percent_of_their_mean_size": 16.0}}}, {"quantity": "the crystal's ionisation energy through the film's faces, as their mean, in eV", "methods_and_checks": [{"for": ["bare"], "about": "Single points, in VASP unless another code is named, on r²SCAN+rVV10 structures that the learned potential PET-MAD searched, at 0 K with static nuclei. One-shot HSE06 is HSE06's energy and levels on r²SCAN+rVV10's orbitals, without self-consistency. The crystals' ionisation energies in HSE06, one-shot or self-consistent, against 9 from photoemission on oxides and GaN: 7% off on average (our mark is 10%), and 3 are too large in size; the changes between them are 71% off (mark 50%), and 24 of 27 go the right way. This missed our marks. A search with twice the effort, from another seed, found a lower form, by over 0.02 J/m², in 0 of 40 bare films that keep their phase. The largest gain was 0.00 J/m², or 0% of their mean surface energy. The records give the forms so found, but a film with no such start may have missed as much. One-shot gaps are wider than self-consistent ones by 10% in TiO2, 32% in CeO2, and within 5% of them in our other compounds that had both."}, {"for": ["1 × (H2O taken up) on each face", "2 × (H2O taken up) on each face", "1 × (HF taken up) on each face", "1 × (O replaced by NH) on each face"], "about": "Single points, in VASP unless another code is named, on r²SCAN+rVV10 structures that the learned potential PET-MAD searched, at 0 K with static nuclei. One-shot HSE06 is HSE06's energy and levels on r²SCAN+rVV10's orbitals, without self-consistency. The crystals' ionisation energies in HSE06, one-shot or self-consistent, against 9 from photoemission on oxides and GaN: 7% off on average (our mark is 10%), and 3 are too large in size; the changes between them are 71% off (mark 50%), and 24 of 27 go the right way. This missed our marks. A search with twice the effort, from another seed, found a lower form, by over 0.02 J/m², in 3 of 34 films with an ending or moved ions that keep their phase. The largest gain was 0.09 J/m², or 8% of their mean surface energy. The records give the forms so found, but a film with no such start may have missed as much. With hydrogen on the faces, the levels depend on which of several nearly tied arrangements is lowest. In 33 of our first 94 watered films with several forms, those within 0.1 eV of each other differed by over 0.5 eV in the vacuum's step, and by up to 1.9 eV, or 30% of an ionisation energy. One-shot gaps are wider than self-consistent ones by 10% in TiO2, 32% in CeO2, and within 5% of them in our other compounds that had both."}, {"for": ["1 × (O replaced by 2 F) on each face"], "about": "Single points, in VASP unless another code is named, on r²SCAN+rVV10 structures that the learned potential PET-MAD searched, at 0 K with static nuclei. One-shot HSE06 is HSE06's energy and levels on r²SCAN+rVV10's orbitals, without self-consistency. The crystals' ionisation energies in HSE06, one-shot or self-consistent, against 9 from photoemission on oxides and GaN: 7% off on average (our mark is 10%), and 3 are too large in size; the changes between them are 71% off (mark 50%), and 24 of 27 go the right way. This missed our marks. A search with twice the effort, from another seed, found a lower form, by over 0.02 J/m², in 3 of 34 films with an ending or moved ions that keep their phase. The largest gain was 0.09 J/m², or 8% of their mean surface energy. The records give the forms so found, but a film with no such start may have missed as much. One-shot gaps are wider than self-consistent ones by 10% in TiO2, 32% in CeO2, and within 5% of them in our other compounds that had both."}], "members": [{"member": "bare", "note": "A film that we count as having left this phase is 0.41 J/m² lower in r²SCAN+rVV10. Any faces with which it leaves its phase are passed over, so its faces needn't be those that it has at other thicknesses.", "r²SCAN+rVV10": 7.93, "one-shot HSE06": 8.68, "HSE06": 8.68}, {"member": "1 × (H2O taken up) on each face", "note": "It was cut through a plane of cations, which left at least one face grooved or stepped, with its outer plane only partly filled. Its layers here are equal groups of cations in order of their heights as cut, and one may span two planes. It lies on another cut of the crystal than the one that breaks the fewest bonds, on which it ended higher or left its phase. Like films may lie on either cut, and a difference between them can be mainly due to that. The bare film that its change counts from lies on another cut of the crystal, so that change includes rearranging the film from one cut to the other. The bare film that its change counts from is only metastable, 0.41 J/m² over one that has left the phase, in r²SCAN+rVV10.", "r²SCAN+rVV10": 6.68, "one-shot HSE06": 7.43, "HSE06": 7.47}, {"member": "2 × (H2O taken up) on each face", "note": "The bare film that its change counts from is only metastable, 0.41 J/m² over one that has left the phase, in r²SCAN+rVV10.", "r²SCAN+rVV10": 7.5, "one-shot HSE06": 8.25, "HSE06": 8.29}, {"member": "1 × (HF taken up) on each face", "note": "It was cut through a plane of cations, which left at least one face grooved or stepped, with its outer plane only partly filled. Its layers here are equal groups of cations in order of their heights as cut, and one may span two planes. It lies on another cut of the crystal than the one that breaks the fewest bonds, on which it ended higher or left its phase. Like films may lie on either cut, and a difference between them can be mainly due to that. The bare film that its change counts from lies on another cut of the crystal, so that change includes rearranging the film from one cut to the other. The bare film that its change counts from is only metastable, 0.41 J/m² over one that has left the phase, in r²SCAN+rVV10.", "r²SCAN+rVV10": 8.62, "one-shot HSE06": 9.37, "HSE06": 9.43}, {"member": "1 × (O replaced by 2 F) on each face", "note": "It was cut through a plane of cations, which left at least one face grooved or stepped, with its outer plane only partly filled. Its layers here are equal groups of cations in order of their heights as cut, and one may span two planes. It lies on another cut of the crystal than the one that breaks the fewest bonds, on which it ended higher or left its phase. Like films may lie on either cut, and a difference between them can be mainly due to that. The bare film that its change counts from lies on another cut of the crystal, so that change includes rearranging the film from one cut to the other. The bare film that its change counts from is only metastable, 0.41 J/m² over one that has left the phase, in r²SCAN+rVV10.", "r²SCAN+rVV10": 8.86, "one-shot HSE06": 9.61, "HSE06": 9.69}, {"member": "1 × (O replaced by NH) on each face", "note": "A film that we count as having left this phase is 0.20 J/m² lower in r²SCAN+rVV10. Any faces with which it leaves its phase are passed over, so its faces needn't be those that it has at other thicknesses. The bare film that its change counts from is only metastable, 0.41 J/m² over one that has left the phase, in r²SCAN+rVV10.", "r²SCAN+rVV10": 6.8, "one-shot HSE06": 7.55, "HSE06": 7.55}], "agreement": {"margin": 0.05, "all methods": {"on_each_member's_sign": {"agree": 6, "disagree": 0}, "on_each_pair's_order": {"agree": 15, "disagree": 0}}, "one-shot HSE06 against r²SCAN+rVV10": {"on_each_member's_sign": {"agree": 6, "disagree": 0}, "on_each_pair's_order": {"agree": 15, "disagree": 0}, "mean_difference": 0.75, "mean_absolute_difference_as_percent_of_the_mean_size": 9.7, "mean_absolute_difference_in_changes_between_members_as_percent_of_their_mean_size": 0.0}, "HSE06 against r²SCAN+rVV10": {"on_each_member's_sign": {"agree": 6, "disagree": 0}, "on_each_pair's_order": {"agree": 15, "disagree": 0}, "mean_difference": 0.787, "mean_absolute_difference_as_percent_of_the_mean_size": 10.2, "mean_absolute_difference_in_changes_between_members_as_percent_of_their_mean_size": 3.5}}}, {"quantity": "the mean surface stress, in N/m", "methods_and_checks": [{"for": ["bare"], "about": "Single points, in VASP unless another code is named, on r²SCAN+rVV10 structures that the learned potential PET-MAD searched, at 0 K with static nuclei. One-shot HSE06 is HSE06's energy and levels on r²SCAN+rVV10's orbitals, without self-consistency. It hasn't been checked against measurements. A search with twice the effort, from another seed, found a lower form, by over 0.02 J/m², in 0 of 40 bare films that keep their phase. The largest gain was 0.00 J/m², or 0% of their mean surface energy. The records give the forms so found, but a film with no such start may have missed as much."}, {"for": ["1 × (H2O taken up) on each face", "2 × (H2O taken up) on each face", "1 × (HF taken up) on each face", "1 × (O replaced by 2 F) on each face", "1 × (O replaced by NH) on each face"], "about": "Single points, in VASP unless another code is named, on r²SCAN+rVV10 structures that the learned potential PET-MAD searched, at 0 K with static nuclei. One-shot HSE06 is HSE06's energy and levels on r²SCAN+rVV10's orbitals, without self-consistency. It hasn't been checked against measurements. A search with twice the effort, from another seed, found a lower form, by over 0.02 J/m², in 3 of 34 films with an ending or moved ions that keep their phase. The largest gain was 0.09 J/m², or 8% of their mean surface energy. The records give the forms so found, but a film with no such start may have missed as much."}], "members": [{"member": "bare", "note": "A film that we count as having left this phase is 0.41 J/m² lower in r²SCAN+rVV10. Any faces with which it leaves its phase are passed over, so its faces needn't be those that it has at other thicknesses.", "r²SCAN+rVV10": -2.08}, {"member": "1 × (H2O taken up) on each face", "note": "It was cut through a plane of cations, which left at least one face grooved or stepped, with its outer plane only partly filled. Its layers here are equal groups of cations in order of their heights as cut, and one may span two planes. It lies on another cut of the crystal than the one that breaks the fewest bonds, on which it ended higher or left its phase. Like films may lie on either cut, and a difference between them can be mainly due to that. The bare film that its change counts from lies on another cut of the crystal, so that change includes rearranging the film from one cut to the other. The bare film that its change counts from is only metastable, 0.41 J/m² over one that has left the phase, in r²SCAN+rVV10.", "r²SCAN+rVV10": -0.32}, {"member": "2 × (H2O taken up) on each face", "note": "The bare film that its change counts from is only metastable, 0.41 J/m² over one that has left the phase, in r²SCAN+rVV10.", "r²SCAN+rVV10": -0.98}, {"member": "1 × (HF taken up) on each face", "note": "It was cut through a plane of cations, which left at least one face grooved or stepped, with its outer plane only partly filled. Its layers here are equal groups of cations in order of their heights as cut, and one may span two planes. It lies on another cut of the crystal than the one that breaks the fewest bonds, on which it ended higher or left its phase. Like films may lie on either cut, and a difference between them can be mainly due to that. The bare film that its change counts from lies on another cut of the crystal, so that change includes rearranging the film from one cut to the other. The bare film that its change counts from is only metastable, 0.41 J/m² over one that has left the phase, in r²SCAN+rVV10.", "r²SCAN+rVV10": -0.21}, {"member": "1 × (O replaced by 2 F) on each face", "note": "It was cut through a plane of cations, which left at least one face grooved or stepped, with its outer plane only partly filled. Its layers here are equal groups of cations in order of their heights as cut, and one may span two planes. It lies on another cut of the crystal than the one that breaks the fewest bonds, on which it ended higher or left its phase. Like films may lie on either cut, and a difference between them can be mainly due to that. The bare film that its change counts from lies on another cut of the crystal, so that change includes rearranging the film from one cut to the other. The bare film that its change counts from is only metastable, 0.41 J/m² over one that has left the phase, in r²SCAN+rVV10.", "r²SCAN+rVV10": -1.62}, {"member": "1 × (O replaced by NH) on each face", "note": "A film that we count as having left this phase is 0.20 J/m² lower in r²SCAN+rVV10. Any faces with which it leaves its phase are passed over, so its faces needn't be those that it has at other thicknesses. The bare film that its change counts from is only metastable, 0.41 J/m² over one that has left the phase, in r²SCAN+rVV10.", "r²SCAN+rVV10": 3.4}]}, {"quantity": "the mean surface energy of its two faces, against free H2O at 0 K, in J/m²", "methods_and_checks": ["Single points, in VASP unless another code is named, on r²SCAN+rVV10 structures that the learned potential PET-MAD searched, at 0 K with static nuclei. One-shot HSE06 is HSE06's energy and levels on r²SCAN+rVV10's orbitals, without self-consistency. r²SCAN+rVV10's adsorption energies of water, with no vibrations, against 10 heats measured on oxides' powders: 39% off on average (our mark is 25%), and 10 are too large in size; the changes between them are 59% off (mark 50%), and 26 of 33 go the right way. This missed our marks. r²SCAN+rVV10's adsorption energies of water and ammonia, with no vibrations, against 6 from thermal desorption off single faces of TiO2 and MgO: 24% off on average (our mark is 25%), and 5 are too large in size; the changes between them are 40% off (mark 50%), and 6 of 6 go the right way. This met our marks. r²SCAN+rVV10's surface energies with water, against 7 measured on powders: 62% off on average (our mark is 25%), and 0 are too large in size; the changes between them are 92% off (mark 50%), and 13 of 17 go the right way. This missed our marks. A search with twice the effort, from another seed, found a lower form, by over 0.02 J/m², in 3 of 34 films with an ending or moved ions that keep their phase. The largest gain was 0.09 J/m², or 8% of their mean surface energy. The records give the forms so found, but a film with no such start may have missed as much."], "members": [{"member": "1 × (H2O taken up) on each face", "note": "It was cut through a plane of cations, which left at least one face grooved or stepped, with its outer plane only partly filled. Its layers here are equal groups of cations in order of their heights as cut, and one may span two planes. It lies on another cut of the crystal than the one that breaks the fewest bonds, on which it ended higher or left its phase. Like films may lie on either cut, and a difference between them can be mainly due to that. The bare film that its change counts from lies on another cut of the crystal, so that change includes rearranging the film from one cut to the other. The bare film that its change counts from is only metastable, 0.41 J/m² over one that has left the phase, in r²SCAN+rVV10.", "r²SCAN+rVV10": 0.921, "r²SCAN": 0.752, "PBEsol": 0.632, "LDA": 0.679, "one-shot HSE06": 0.661, "HSE06": 0.656}, {"member": "2 × (H2O taken up) on each face", "note": "The bare film that its change counts from is only metastable, 0.41 J/m² over one that has left the phase, in r²SCAN+rVV10.", "r²SCAN+rVV10": -0.02, "r²SCAN": -0.068, "PBEsol": -0.11, "LDA": -0.366, "one-shot HSE06": 0.009, "HSE06": 0.003}], "agreement": {"margin": 0.02, "all methods": {"on_each_member's_sign": {"agree": 1, "disagree": 0, "too_close_to_tell": 1}, "on_each_pair's_order": {"agree": 1, "disagree": 0}}, "r²SCAN against r²SCAN+rVV10": {"on_each_member's_sign": {"agree": 1, "disagree": 0, "too_close_to_tell": 1}, "on_each_pair's_order": {"agree": 1, "disagree": 0}, "mean_difference": -0.109, "mean_absolute_difference_as_percent_of_the_mean_size": 23.1, "mean_absolute_difference_in_changes_between_members_as_percent_of_their_mean_size": 12.9}, "PBEsol against r²SCAN+rVV10": {"on_each_member's_sign": {"agree": 1, "disagree": 0, "too_close_to_tell": 1}, "on_each_pair's_order": {"agree": 1, "disagree": 0}, "mean_difference": -0.19, "mean_absolute_difference_as_percent_of_the_mean_size": 40.3, "mean_absolute_difference_in_changes_between_members_as_percent_of_their_mean_size": 21.1}, "LDA against r²SCAN+rVV10": {"on_each_member's_sign": {"agree": 1, "disagree": 0, "too_close_to_tell": 1}, "on_each_pair's_order": {"agree": 1, "disagree": 0}, "mean_difference": -0.294, "mean_absolute_difference_as_percent_of_the_mean_size": 62.5, "mean_absolute_difference_in_changes_between_members_as_percent_of_their_mean_size": 11.1}, "one-shot HSE06 against r²SCAN+rVV10": {"on_each_member's_sign": {"agree": 1, "disagree": 0, "too_close_to_tell": 1}, "on_each_pair's_order": {"agree": 1, "disagree": 0}, "mean_difference": -0.116, "mean_absolute_difference_as_percent_of_the_mean_size": 30.7, "mean_absolute_difference_in_changes_between_members_as_percent_of_their_mean_size": 30.7}, "HSE06 against r²SCAN+rVV10": {"on_each_member's_sign": {"agree": 1, "disagree": 0, "too_close_to_tell": 1}, "on_each_pair's_order": {"agree": 1, "disagree": 0}, "mean_difference": -0.121, "mean_absolute_difference_as_percent_of_the_mean_size": 30.6, "mean_absolute_difference_in_changes_between_members_as_percent_of_their_mean_size": 30.6}}}, {"quantity": "the film's energy over the compound's usual crystal, against free H2O at 0 K, in meV per cation", "methods_and_checks": ["Single points, in VASP unless another code is named, on r²SCAN+rVV10 structures that the learned potential PET-MAD searched, at 0 K with static nuclei. One-shot HSE06 is HSE06's energy and levels on r²SCAN+rVV10's orbitals, without self-consistency. r²SCAN+rVV10's adsorption energies of water, with no vibrations, against 10 heats measured on oxides' powders: 39% off on average (our mark is 25%), and 10 are too large in size; the changes between them are 59% off (mark 50%), and 26 of 33 go the right way. This missed our marks. r²SCAN+rVV10's adsorption energies of water and ammonia, with no vibrations, against 6 from thermal desorption off single faces of TiO2 and MgO: 24% off on average (our mark is 25%), and 5 are too large in size; the changes between them are 40% off (mark 50%), and 6 of 6 go the right way. This met our marks. r²SCAN+rVV10's surface energies with water, against 7 measured on powders: 62% off on average (our mark is 25%), and 0 are too large in size; the changes between them are 92% off (mark 50%), and 13 of 17 go the right way. This missed our marks. A search with twice the effort, from another seed, found a lower form, by over 0.02 J/m², in 3 of 34 films with an ending or moved ions that keep their phase. The largest gain was 0.09 J/m², or 8% of their mean surface energy. The records give the forms so found, but a film with no such start may have missed as much."], "members": [{"member": "1 × (H2O taken up) on each face", "note": "It was cut through a plane of cations, which left at least one face grooved or stepped, with its outer plane only partly filled. Its layers here are equal groups of cations in order of their heights as cut, and one may span two planes. It lies on another cut of the crystal than the one that breaks the fewest bonds, on which it ended higher or left its phase. Like films may lie on either cut, and a difference between them can be mainly due to that. The bare film that its change counts from lies on another cut of the crystal, so that change includes rearranging the film from one cut to the other. The bare film that its change counts from is only metastable, 0.41 J/m² over one that has left the phase, in r²SCAN+rVV10.", "r²SCAN+rVV10": 416.0, "r²SCAN": 339.4, "PBEsol": 341.3, "LDA": 403.8, "one-shot HSE06": 286.2, "HSE06": 286.6}, {"member": "2 × (H2O taken up) on each face", "note": "The bare film that its change counts from is only metastable, 0.41 J/m² over one that has left the phase, in r²SCAN+rVV10.", "r²SCAN+rVV10": 125.7, "r²SCAN": 86.4, "PBEsol": 112.3, "LDA": 81.5, "one-shot HSE06": 84.9, "HSE06": 85.0}], "agreement": {"margin": 3.0, "all methods": {"on_each_member's_sign": {"agree": 2, "disagree": 0}, "on_each_pair's_order": {"agree": 1, "disagree": 0}}, "r²SCAN against r²SCAN+rVV10": {"on_each_member's_sign": {"agree": 2, "disagree": 0}, "on_each_pair's_order": {"agree": 1, "disagree": 0}, "mean_difference": -58.0, "mean_absolute_difference_as_percent_of_the_mean_size": 21.4, "mean_absolute_difference_in_changes_between_members_as_percent_of_their_mean_size": 12.8}, "PBEsol against r²SCAN+rVV10": {"on_each_member's_sign": {"agree": 2, "disagree": 0}, "on_each_pair's_order": {"agree": 1, "disagree": 0}, "mean_difference": -44.0, "mean_absolute_difference_as_percent_of_the_mean_size": 16.3, "mean_absolute_difference_in_changes_between_members_as_percent_of_their_mean_size": 21.1}, "LDA against r²SCAN+rVV10": {"on_each_member's_sign": {"agree": 2, "disagree": 0}, "on_each_pair's_order": {"agree": 1, "disagree": 0}, "mean_difference": -28.2, "mean_absolute_difference_as_percent_of_the_mean_size": 10.4, "mean_absolute_difference_in_changes_between_members_as_percent_of_their_mean_size": 11.0}, "one-shot HSE06 against r²SCAN+rVV10": {"on_each_member's_sign": {"agree": 2, "disagree": 0}, "on_each_pair's_order": {"agree": 1, "disagree": 0}, "mean_difference": -85.3, "mean_absolute_difference_as_percent_of_the_mean_size": 31.5, "mean_absolute_difference_in_changes_between_members_as_percent_of_their_mean_size": 30.7}, "HSE06 against r²SCAN+rVV10": {"on_each_member's_sign": {"agree": 2, "disagree": 0}, "on_each_pair's_order": {"agree": 1, "disagree": 0}, "mean_difference": -85.0, "mean_absolute_difference_as_percent_of_the_mean_size": 31.4, "mean_absolute_difference_in_changes_between_members_as_percent_of_their_mean_size": 30.6}}}, {"quantity": "the energy of the change from the bare film, against free H2O at 0 K, in eV for each (H2O taken up)", "methods_and_checks": ["Single points, in VASP unless another code is named, on r²SCAN+rVV10 structures that the learned potential PET-MAD searched, at 0 K with static nuclei. One-shot HSE06 is HSE06's energy and levels on r²SCAN+rVV10's orbitals, without self-consistency. r²SCAN+rVV10's adsorption energies of water, with no vibrations, against 10 heats measured on oxides' powders: 39% off on average (our mark is 25%), and 10 are too large in size; the changes between them are 59% off (mark 50%), and 26 of 33 go the right way. This missed our marks. r²SCAN+rVV10's adsorption energies of water and ammonia, with no vibrations, against 6 from thermal desorption off single faces of TiO2 and MgO: 24% off on average (our mark is 25%), and 5 are too large in size; the changes between them are 40% off (mark 50%), and 6 of 6 go the right way. This met our marks. r²SCAN+rVV10's surface energies with water, against 7 measured on powders: 62% off on average (our mark is 25%), and 0 are too large in size; the changes between them are 92% off (mark 50%), and 13 of 17 go the right way. This missed our marks. A search with twice the effort, from another seed, found a lower form, by over 0.02 J/m², in 3 of 34 films with an ending or moved ions that keep their phase. The largest gain was 0.09 J/m², or 8% of their mean surface energy. The records give the forms so found, but a film with no such start may have missed as much."], "members": [{"member": "1 × (H2O taken up) on each face", "note": "It was cut through a plane of cations, which left at least one face grooved or stepped, with its outer plane only partly filled. Its layers here are equal groups of cations in order of their heights as cut, and one may span two planes. It lies on another cut of the crystal than the one that breaks the fewest bonds, on which it ended higher or left its phase. Like films may lie on either cut, and a difference between them can be mainly due to that. The bare film that its change counts from lies on another cut of the crystal, so that change includes rearranging the film from one cut to the other. The bare film that its change counts from is only metastable, 0.41 J/m² over one that has left the phase, in r²SCAN+rVV10.", "r²SCAN+rVV10": -2.475, "r²SCAN": -2.375, "PBEsol": -2.27, "LDA": -2.555, "one-shot HSE06": -2.268, "HSE06": -2.266}, {"member": "2 × (H2O taken up) on each face", "note": "The bare film that its change counts from is only metastable, 0.41 J/m² over one that has left the phase, in r²SCAN+rVV10.", "r²SCAN+rVV10": -2.108, "r²SCAN": -1.947, "PBEsol": -1.822, "LDA": -2.244, "one-shot HSE06": -1.738, "HSE06": -1.738}], "agreement": {"margin": 0.03, "all methods": {"on_each_member's_sign": {"agree": 2, "disagree": 0}, "on_each_pair's_order": {"agree": 1, "disagree": 0}}, "r²SCAN against r²SCAN+rVV10": {"on_each_member's_sign": {"agree": 2, "disagree": 0}, "on_each_pair's_order": {"agree": 1, "disagree": 0}, "mean_difference": 0.131, "mean_absolute_difference_as_percent_of_the_mean_size": 5.7, "mean_absolute_difference_in_changes_between_members_as_percent_of_their_mean_size": 16.6}, "PBEsol against r²SCAN+rVV10": {"on_each_member's_sign": {"agree": 2, "disagree": 0}, "on_each_pair's_order": {"agree": 1, "disagree": 0}, "mean_difference": 0.246, "mean_absolute_difference_as_percent_of_the_mean_size": 10.7, "mean_absolute_difference_in_changes_between_members_as_percent_of_their_mean_size": 22.1}, "LDA against r²SCAN+rVV10": {"on_each_member's_sign": {"agree": 2, "disagree": 0}, "on_each_pair's_order": {"agree": 1, "disagree": 0}, "mean_difference": -0.108, "mean_absolute_difference_as_percent_of_the_mean_size": 4.7, "mean_absolute_difference_in_changes_between_members_as_percent_of_their_mean_size": 15.3}, "one-shot HSE06 against r²SCAN+rVV10": {"on_each_member's_sign": {"agree": 2, "disagree": 0}, "on_each_pair's_order": {"agree": 1, "disagree": 0}, "mean_difference": 0.289, "mean_absolute_difference_as_percent_of_the_mean_size": 12.6, "mean_absolute_difference_in_changes_between_members_as_percent_of_their_mean_size": 44.4}, "HSE06 against r²SCAN+rVV10": {"on_each_member's_sign": {"agree": 2, "disagree": 0}, "on_each_pair's_order": {"agree": 1, "disagree": 0}, "mean_difference": 0.29, "mean_absolute_difference_as_percent_of_the_mean_size": 12.6, "mean_absolute_difference_in_changes_between_members_as_percent_of_their_mean_size": 43.9}}}]}